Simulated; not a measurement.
{"formula": "AgAu3InGa", "space_group": "P2_1/m", "property": "orbital make-up of the electronic states", "method": {"name": "r²SCAN, with Löwdin's projections of the states", "program": "our DFT code", "known_error": "In our tests on 61 crystals, our DFT code and VASP agreed within 0.05 eV on a centre and 1 point on a share nine times in ten, but another choice of orbitals often changes a share by 10 to 60% of itself, and typically moves a centre by 0.1 eV, or by 0.3 for an early metal's d and 0.7 for a metal's p."}, "notes": ["Our DFT code projects the states on free atoms' orbitals, made orthogonal by Löwdin's method, and our own script averages over energy, so counts and shares are approximate.", "A shell's centre is the mean energy of the middle 80% of its filled states, over all its element's atoms, and its marks are the means around their 10% and 90% points. Its count includes its share of the bonds, so a formally empty shell has one too.", "Energies are from the Fermi level, and states are counted down to −12 eV, or −17 for In 5s, In 5p, Ga 4s and Ga 4p. A shell may have gaps between its marks, so its centre is a mean and needn't be a level. Weight in a distant band can pull a mark far out, and the centre too.", "Densities of states are of both spins, and are converged to about 5%, except beside narrow peaks and in dips. Those at the Fermi level are averaged over about 0.1 eV, so beside a steep edge they take in its tail.", "The rest of the states lies in shells that aren't named, such as most elements' outer s, or in no orbital, as between the atoms. Most metals' empty p shells aren't projected on, so their neighbours' counts and shares take in part of that weight.", "These states are calculated without spin–orbit coupling, which would split Au 5d and In 5p."], "structure": {"cell": {"a": 7.26, "b": 3.779, "c": 8.574, "beta": 111.47}, "sites": [["Ag", "2e", 0.1174, 0.25, 0.1187], ["Au", "2e", 0.126, 0.25, 0.4517], ["Au", "2e", 0.5806, 0.25, 0.315], ["Au", "2e", 0.6249, 0.25, 0.9558], ["In", "2e", 0.1584, 0.25, 0.7898], ["Ga", "2e", 0.6625, 0.25, 0.6394]], "relaxed_in": "r²SCAN", "starting_structure": "a calculated one from the Alexandria database"}, "values": {"filled_shells": {"Ag 4d": {"electrons_per_atom": 9.8, "centre_eV": -5.19, "lower_mark_eV": -6.4, "upper_mark_eV": -3.7}, "Au 5d": {"electrons_per_atom": 9.7, "centre_eV": -4.83, "lower_mark_eV": -6.4, "upper_mark_eV": -3.3}, "In 5s": {"electrons_per_atom": 1.4, "centre_eV": -5.82, "lower_mark_eV": -8.8, "upper_mark_eV": -0.9}, "In 5p": {"electrons_per_atom": 2.3, "centre_eV": -3.99, "lower_mark_eV": -7.5, "upper_mark_eV": -0.7}, "Ga 4s": {"electrons_per_atom": 1.4, "centre_eV": -6.42, "lower_mark_eV": -9.7, "upper_mark_eV": -1.0}, "Ga 4p": {"electrons_per_atom": 2.3, "centre_eV": -4.21, "lower_mark_eV": -7.9, "upper_mark_eV": -0.7}}, "states_at_the_fermi_level_per_eV_per_atom": 0.26, "mean_states_per_eV_per_atom_in_ranges_from_the_fermi_level": {"−1.5 to 0 eV": 0.3, "−0.3 to 0 eV": 0.3, "0 to 0.3 eV": 0.24, "0 to 1.5 eV": 0.29}, "shares_at_the_fermi_level_percent": {"In 5p": 21, "Ga 4p": 19, "Au 5d": 15, "In 5s": 8, "Ga 4s": 8, "Ag 4d": 3, "the rest": 27}, "states_at_the_fermi_level_per_eV_per_atom_of_its_element": {"Ag 4d": 0.04, "Au 5d": 0.079, "In 5s": 0.13, "In 5p": 0.32, "Ga 4s": 0.12, "Ga 4p": 0.29}}, "ground_state": {"method": "r²SCAN", "program": "our DFT code", "energy_above_hull_meV_per_atom": 74, "magnetic_order": "none"}, "notes_on_the_results": {"notes": ["Within 1.5 eV of the Fermi level the density of states, per eV and atom and averaged over about 0.1 eV, is highest (0.35) at −1.45 eV. Within 1.5 eV of the Fermi level it is lowest (0.23) at +0.20 eV."]}, "run_times": {"this_property": ["Our DFT code, r²SCAN single point with density of states (12 atoms, 270 k-points, 1,530-point k-mesh for the density of states): 99 s on 16 vCPUs (Intel Xeon)."]}}